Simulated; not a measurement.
{"formula": "CaZrIr2Al", "space_group": "I-4m2", "property": "plasma frequency and Fermi velocity", "method": {"name": "r²SCAN", "program": "The DFT code and BoltzTraP2 26.3.1", "known_error": "In our tests on 28 metals, its plasma frequencies missed the measured ones by 13% in the median and were mostly too high, most of all in the magnets Fe and FeSn, at 1.7 and 2.6 times the measured."}, "notes": ["BoltzTraP2 interpolated the bands from 187 irreducible k-points. The sums over the Fermi surface are at 300 K, without spin–orbit coupling. The plasma frequency is Drude's, unscreened. All electrons are taken to have one mean free path λ, which isn't calculated. Correlations that make electrons heavier are left out."], "values": {"plasma_frequency_eV": 3.45, "rms_fermi_velocity_1e5_m_per_s": 4.27, "resistivity_times_mean_free_path_1e-16_ohm_m2": 19.2, "lowest_plasma_frequency_eV": 3.33, "highest_plasma_frequency_eV": 3.67, "resistivity_times_mean_free_path_along_best_axis_1e-16_ohm_m2": 16.1, "resistivity_times_mean_free_path_along_worst_axis_1e-16_ohm_m2": 21.2}, "structure": {"cell": {"a": 4.217, "c": 11.363}, "sites": [["Ca", "2a", 0, 0, 0], ["Zr", "2c", 0, 0.5, 0.25], ["Ir", "4e", 0, 0, 0.3877], ["Al", "2d", 0, 0.5, 0.75]], "relaxed_in": "r²SCAN", "starting_structure": "a calculated one from the Alexandria database"}, "ground_state": {"method": "r²SCAN", "program": "dft", "energy_above_hull_meV_per_atom": 27, "magnetic_order": "none"}, "notes_on_the_results": {"notes": ["The plasma frequency is 3.33 eV in the ab plane and 3.67 along c, with a root mean square of 3.45. On their own k-mesh, these sums have 0.50 states per eV and atom at the Fermi level.", "The resistivity times λ is 21.2 × 10⁻¹⁶ Ω m² in the ab plane and 16.1 along c, with a harmonic mean of 19.2."]}, "run_times": {"this_property": ["r²SCAN single point with band energies, 3 runs (5 atoms, 512 k-points): from 14 s (bands at 87 k-points) to 24 s (bands at 320 k-points) on 4 vCPUs (AMD EPYC), summing to 55 s.", "BoltzTraP2, band interpolation and Boltzmann transport, 2 runs (5 atoms, 3 bands): 3 s (87 irreducible k-points) and 4 s (187 irreducible k-points) on 4 vCPUs (Intel Xeon).", "Together these used 4.1 vCPU-minutes."]}}